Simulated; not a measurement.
{"property": "capture of carriers at a defect's level", "host": "α-quartz SiO₂", "formula": "SiO2", "space_group": "P3_221", "defect": "N on a site of O next to an interstitial Cu", "symbol": "N_O–Cu_i", "level": "(0/-1)", "series": ["Capture at the levels of N_O–Cu_i in α-quartz SiO₂", "Capture at the (0/-1) level of N_O in α-quartz SiO₂, alone and with a neighbouring defect", "Capture at the (0/-1) level of Cu_i in α-quartz SiO₂, alone and with a neighbouring defect"], "method": "Every value is calculated by DFT, and not measured, in our plane-wave PAW DFT code. Each is under its method's name: the screened hybrid HSE06; DD-r²SCAN, which is r²SCAN with a share of 1/ε∞ = 0.417 of unscreened exact exchange; the middle-range hybrid HISS; or plain r²SCAN, whose gap is too narrow. The cell has 144 sites, on r²SCAN's lattice, with one mean-value k-point and smooth cutoffs centred on 510 eV (HSE06 and HISS) and 540 eV (DD-r²SCAN and r²SCAN). Each charge's start came from a search of many sites, shapes and spins in r²SCAN and HSE06, on an earlier build. HSE06 relaxed those starts. To find two states that a downhill path joins, one charge's structure is then given the other charge and relaxed. Each method relaxed both states at those spins, and followed each along the line through the minima, with closed shells kept unpolarised. Lower electronic states were searched for at both minima's structures, and not at the other points. The points take a looser SCF tolerance than the default, which moved a test's energy by under 0.2 meV. Where the carrier leaves its orbital on the defect, the difference of the two curves is extended as a straight line. Levels have Kumagai and Oba's correction (Phys. Rev. B 89, 195205), and count from that method's own band edges. The ions beyond the cell are added, as a second vibration that a point charge displaces, to the relaxation energies, Huang–Rhys factors, light, barriers and cross-sections. Cross-sections follow Alkauskas, Yan and Van de Walle (Phys. Rev. B 90, 075202), on each method's anharmonic curves. All take HSE06's electron–phonon coupling with the bands within 26 meV of the edge, uncorrected for the cell's charge, and a point charge's Sommerfeld factor at HSE06's harmonic mean mass. That analysis is by our own code. There is no spin–orbit coupling, dispersion term, vibrational entropy or narrowing of the gap by vibrations.", "lab_check": {"result": "This kind missed most of the marks that were set before it was compared with measurements. Only its levels passed. The figures are HSE06's, mostly for Si, Ge and GaN, and no gate oxide or silicon nitride was checked.", "levels": "Passed in HSE06 and DD-r²SCAN, and missed in the other two. 55 of 57 were found, and missed by 0.13 eV on average (10% of the gap), and by up to 0.67. DD-r²SCAN's missed by 0.13, HISS's by 0.18 and r²SCAN's by 0.28. Differences within a host missed by 0.14 eV, which is 90% of their mean size, though those over 0.2 eV had the right sign in 93% of pairs. The only three in oxides (Ga₂O₃ and ZnO) were all about 0.4 eV too shallow (34 to 71% of their depth). HSE06's gaps of GaN and AlN are 8% too narrow, and the other hybrids' 5 to 16% too wide. Oxides' gaps may be further off.", "relaxation_energies": "Missed. 20 were too large by 0.17 eV on average (53% of the measured mean), as an offset and not a factor, and the other hybrids' were larger still. In GaN about 0.07 eV of that comes from how the measured ones are defined. Changes within a host were good to 28%, and those over 0.1 eV had the right sign in 96% of pairs. Ten phonon energies were 37% too low, largely as they leave out the ions beyond the cell.", "light": "Missed. All 16 energies were too low, by 0.45 eV on average (17%; DD-r²SCAN's missed by 12% and HISS's by 11%) and by up to 1.3 in ZnO, though changes over 0.2 eV within a host all had the right sign. Ten widths in GaN were within 11% on average, but their order was unreliable.", "cross_sections": "Missed badly. 30 of 44 got a value. The 16 that release under three times their relaxation energy were off by a median factor of 10, and by up to 10⁵. The other 14 were off by a median factor of about 6,000, and by up to 10¹⁰ or more, nearly all too low, as were all 7 at attractive centres.", "barriers": "Missed. The cross-sections' own had a value for only 11, which missed by 0.02 eV on average, or as much as their size. Of the 16 classical barriers on the curves, 8 were under 0.1 eV, and the rest were 0.12 to 2.3 eV. So a high barrier or a small cross-section here doesn't show that the real capture is slow."}, "known_error": "A random sample, of 69 levels of 25 defects, was repeated in HSE06 in a cell about twice as large, at one k-point. In gaps over 2 eV the levels moved by 0.3% of the gap on average, the relaxation energies by 1.5% of their mean and the barriers by 5% of theirs. In narrower gaps those were 1.3%, 7% and 27%, the last mostly in a few cases. Cross-sections typically moved under twofold, but at worst by over 10⁵ (in Ge). By the later, fuller set of those repeats, about one in nine distances between the minima, and one in seven Huang–Rhys factors, moved by 10% or more. Searching 26 crossings in all coordinates changed their barriers by about 20% of their mean, and lowered 5 by over 0.1 eV. In a small cell, VASP's HSE06 repeated 172 sums of the two relaxation energies to 0.3% of their mean in the wider gaps, and to 0.5% in the narrower. In one more it ended in another electronic state, and was 55% higher. A barrier that rests on an extended curve is rough. Searching 61 defects again, with three times the random moves, found a lower state at 7 of their 183 stable charges (4%).", "definitions": "Q is the mass-weighted distance along the straight line from the higher charge's minimum (x = 0) to the lower's (x = 1). A charge's relaxation energy is its energy at the other's structure above its own minimum. Its phonon energy is from the cell's curvature along Q about that minimum, and its Huang–Rhys factor counts the phonons in its relaxation. A barrier on the curves is the least classical energy at which the two states meet, with the carrier at its band's edge. Tunnelling or a crossing off the line can make a real activation energy far lower, and a repulsive centre's field adds to it. Marcus's is (released − λ)²/4λ, for the mean relaxation energy λ, where the two are within twofold. A capture is inverted if it releases more than the final charge's relaxation energy. Light's energies are vertical ones, between the level and that band's edge. They're given where they lie in the gap and both charges keep the carrier on the defect, and don't show that it glows. A width is at half height, for a Gaussian. It takes one vibration along the line for all those in the cell, and so is narrower than they would give wherever soft and stiff ones both take part. A cross-section is for direct capture by many phonons alone, into one final structure, and is the coefficient over √(3kT/m), with the density-of-states mass. It leaves out capture through excited or hydrogen-like states, other vibrations, Auger capture and light, so a real one can be far larger. The carrier is taken to be in its band, though many oxides trap holes by themselves. A host's atom between the sites, with an empty site beside it, has sometimes just swung aside by about 1 Å, with its bonds whole. A small v is a vacancy.", "notes_with_values_in_HSE06_unless_they_name_another_method": ["Some of these results are doubtful; see the notes after them."], "band_gap_eV": {"HSE06": 7.82, "DD-r²SCAN": 10.58, "HISS": 8.97, "r²SCAN": 6.61}, "level_above_valence_band_eV": {"HSE06": 7.45, "DD-r²SCAN": 9.37, "HISS": 8.4, "r²SCAN": 6.42}, "distance_between_the_minima_u½Å": {"HSE06": 5.71, "DD-r²SCAN": 6.14, "HISS": 5.89, "r²SCAN": 5.24}, "longest_move_of_an_atom_Å": {"HSE06": 0.52, "DD-r²SCAN": 0.54, "HISS": 0.53, "r²SCAN": 0.5}, "part_of_each_relaxation_energy_from_ions_beyond_the_cell_eV": 0.33, "states": [{"charge": 0, "net_spin_μB": 0, "structure_in_HSE06": "One Cu lies between the sites, with 1 N at 1.84 Å and 1 O at 1.91 Å. One N lies on a 2-fold site of O, with 2 Si at 1.65 Å and 1 Cu at 1.84 Å. Those two atoms are 1.84 Å apart.", "relaxation_energy_eV": {"HSE06": 3.06, "DD-r²SCAN": 3.41, "HISS": 3.36, "r²SCAN": 2.7}, "phonon_energy_meV": {"HSE06": 30, "DD-r²SCAN": 30, "HISS": 31, "r²SCAN": 31}, "Huang_Rhys_factor": {"HSE06": 93.0, "DD-r²SCAN": 100.0, "HISS": 100.0, "r²SCAN": 80.0}}, {"charge": -1, "net_spin_μB": 1, "structure_in_HSE06": "One Cu lies between the sites, with 1 N at 1.90 Å, 3 Si at 2.31 to 2.88 Å and 3 O at 2.39 to 2.70 Å. One N lies on a 2-fold site of O, with 2 Si at 1.64 Å and 1 Cu at 1.90 Å. Those two atoms are 1.90 Å apart.", "relaxation_is_a_rough_one_from_an_extended_curve_in": "HSE06, DD-r²SCAN, HISS and r²SCAN", "relaxation_energy_eV": {"HSE06": 2.86, "DD-r²SCAN": 2.68, "HISS": 3.18, "r²SCAN": 2.63}, "phonon_energy_meV": {"HSE06": 29, "DD-r²SCAN": 28, "HISS": 29, "r²SCAN": 33}, "Huang_Rhys_factor": {"HSE06": 89.0, "DD-r²SCAN": 85.0, "HISS": 99.0, "r²SCAN": 73.0}}], "electron_capture": {"reaction": "N_O–Cu_i(0) + e⁻ → N_O–Cu_i(-1)", "centre": "neutral", "energy_released_eV": {"HSE06": 0.38, "DD-r²SCAN": 1.21, "HISS": 0.58, "r²SCAN": 0.18}, "barrier_rests_on_an_extended_curve_in": "HSE06, DD-r²SCAN, HISS and r²SCAN", "Marcus's_barrier_eV": {"HSE06": 0.56, "DD-r²SCAN": 0.28, "HISS": 0.55, "r²SCAN": 0.58}, "absorbed_light_that_frees_the_carrier_eV": {"HSE06": 3.44, "DD-r²SCAN": 4.61, "HISS": 3.93, "r²SCAN": 2.89}, "direct_multiphonon_cross_section_at_300_K_cm²": {"HSE06": 4.1e-23, "DD-r²SCAN": 2e-17, "HISS": 6.2e-23, "r²SCAN": 9.3e-24}, "its_range_among_the_hybrids_in_decades": 5.7, "in_HSE06": {"coupling_eV_per_u½Å": 0.11, "coupling_taken_at": "N_O–Cu_i(-1)", "Sommerfeld_factor_at_300_K": 1.0, "coefficient_at_300_K_cm³_per_s": 6.8e-16, "cross_section_cm²": {"150 K": "under 1e-24", "450 K": 2.7e-20}, "its_activation_energy_near_300_K_eV": 0.49}}, "hole_capture": {"reaction": "N_O–Cu_i(-1) + h⁺ → N_O–Cu_i(0)", "centre": "attractive", "energy_released_eV": {"HSE06": 7.45, "DD-r²SCAN": 9.37, "HISS": 8.4, "r²SCAN": 6.42}, "barrier_rests_on_an_extended_curve_in": "HSE06", "barrier_on_the_curves_eV": {"HSE06": "over 2.5", "DD-r²SCAN": "over 2.5", "HISS": "over 2.5", "r²SCAN": "over 2.5"}, "Marcus's_barrier_eV": {"HSE06": 1.7, "DD-r²SCAN": "over 2.5", "HISS": 2.01, "r²SCAN": 1.32}, "emitted_light_eV": {"HSE06": 4.39, "DD-r²SCAN": 5.97, "HISS": 5.04, "r²SCAN": 3.72}, "its_width_at_0_K_eV": {"HSE06": 0.72, "DD-r²SCAN": 0.73, "HISS": 0.74, "r²SCAN": 0.7}, "doubts_on_the_cross_section": "An attractive centre often captures much faster through its hydrogen-like states.", "direct_multiphonon_cross_section_at_300_K_cm²": {"HSE06": "under 1e-24", "DD-r²SCAN": "under 1e-24", "HISS": "under 1e-24", "r²SCAN": "under 1e-24"}, "in_HSE06": {"coupling_eV_per_u½Å": 0.024, "coupling_taken_at": "N_O–Cu_i(-1)", "Sommerfeld_factor_at_300_K": 63.0}}, "agreement_between_methods": {"the_level_lies": {"in the gap's upper half": "HSE06, DD-r²SCAN, HISS and r²SCAN"}, "the_lower_barrier_on_the_curves_is": {"the electron's": "HSE06, DD-r²SCAN, HISS and r²SCAN"}, "the_electron's_capture_is": {"not inverted": "HSE06, DD-r²SCAN, HISS and r²SCAN"}, "the_hole's_capture_is": {"inverted": "HSE06, DD-r²SCAN, HISS and r²SCAN"}, "range_of_λ_among_the_hybrids_as_percent_of_its_mean": 10}, "atoms_in_HSE06": {"orbital_that_takes_the_carrier": "By Löwdin's projections at x = 0.6 and one k-point, which can make like atoms differ, it has 34% on Cu1 (mostly s), 23% on Si3 (mostly p), 12% on O1 (mostly p), 9% on O2 (mostly p) and 6% on N1 (mostly p), and 2% on the half of the atoms that is furthest from the defect.", "bonds_and_near_distances_that_change_most_Å_from_0_to_-1": ["O1–Cu1 1.914 → 2.393", "Si3–Cu1 2.773 → 2.314", "O2–Si3 1.614 → 1.709", "Si3–O1 1.661 → 1.740", "Si4–O1 1.656 → 1.599", "Cu1–N1 1.840 → 1.897"], "columns": "atom | place at x = 0, in Å from the defect's middle | move to x = 1, in Å | moments at x = 0 and 1, in μB | Bader charges likewise", "nearest_atoms": ["Cu1 | -0.80 0.44 -0.10 | -0.12 -0.05 0.44 | 0.00 0.27 | 0.63 0.31", "N1 | 0.80 -0.44 0.10 | -0.01 0.06 -0.03 | 0.00 0.03 | -2.20 -2.23", "Si1 | 1.78 0.72 0.75 | 0.01 0.02 -0.02 | 0.00 0.01 | 3.31 3.31", "Si2 | 0.72 -1.59 -1.07 | -0.04 0.04 0.01 | 0.00 0.00 | 3.31 3.31", "O1 | -2.40 1.46 -0.34 | -0.33 0.08 -0.39 | 0.00 0.16 | -1.64 -1.64", "O2 | -2.48 0.10 1.92 | -0.33 -0.11 0.31 | 0.00 0.13 | -1.68 -1.66", "Si3 | -3.41 0.77 0.79 | 0.23 -0.04 -0.05 | 0.00 0.25 | 3.35 2.90", "Si4 | -1.88 2.86 -1.04 | -0.07 0.01 -0.10 | 0.00 0.02 | 3.35 3.33"]}, "curves_in_HSE06": {"columns": "x | Q in u½Å | the cell's energy in eV above its own minimum, of N_O–Cu_i(0) | of N_O–Cu_i(-1). Brackets mark a point that the curve leaves out, as one charge's electrons are changing their state there or before it, and a dash one that wasn't obtained.", "points": ["-0.78 | -4.48 | 2.607 | (3.437)", "-0.59 | -3.35 | 1.410 | (2.276)", "-0.39 | -2.25 | 0.616 | (1.503)", "-0.21 | -1.18 | 0.162 | (1.058)", "0.00 | 0.00 | 0.000 | (0.879)", "0.20 | 1.14 | 0.135 | (0.901)", "0.40 | 2.28 | 0.509 | (0.809)", "0.60 | 3.43 | 1.084 | 0.458", "0.80 | 4.57 | 1.831 | 0.129", "1.00 | 5.71 | 2.728 | 0.000", "1.21 | 6.93 | 3.837 | 0.159", "1.41 | 8.06 | 5.015 | 0.602", "1.63 | 9.29 | 6.442 | 1.398", "1.86 | 10.60 | (8.103) | 2.595"]}, "host_crystal": {"primitive_cell_Å": ["4.9192 0.0000 0.0000", "-2.4596 4.2602 0.0000", "0.0000 0.0000 5.4160"], "supercell_matrix": [[-2, 1, 0], [-2, -3, 0], [2, 1, 2]], "nearest_image_Å": 13, "means_over_directions_in_r²SCAN": {"optical_permittivity": 2.4, "static_permittivity": 4.5, "mean_longitudinal_optical_phonon_meV": 124}, "masses_of_one_band_and_valley_in_HSE06": {"electron": {"density_of_states": 0.49, "harmonic_mean": 0.49}, "hole": {"density_of_states": 4.2, "harmonic_mean": 3.0}}}, "notes_on_the_results": {"notes_with_values_in_HSE06_unless_they_name_another_method": ["N_O–Cu_i(-1) is never the lowest charge (a negative U), by at least 0.63 eV: 0 and -2 are equal at 6.82 eV from the valence band's edge.", "In HSE06 and HISS the curves leave out one or more points at or between the minima, from where the energy or slope breaks from their trend, so barriers beyond that are less sure.", "A level that involves a strongly relaxed state can depend on the cell. "]}, "run_times": ["HSE06 relaxation and search for lower electronic states in our DFT code, 3 runs (145 atoms): 21 to 28 s each on one H100.", "HSE06 in our DFT code: both charges' relaxations, the points of both curves, and the searches for lower electronic states (145 atoms): 158 s on one H100.", "HSE06 relaxation of the perfect supercell, and band edges in the primitive cell, in our DFT code (144 atoms): 15 s on one H200.", "HSE06 electron–phonon couplings with the band edges in our DFT code (145 atoms): 86 s on one H100.", "DD-r²SCAN in our DFT code: both charges' relaxations, the points of both curves, and the searches for lower electronic states (145 atoms): 238 s on one H100.", "DD-r²SCAN relaxation of the perfect supercell, and band edges in the primitive cell, in our DFT code (144 atoms): 14 s on one H200.", "HISS in our DFT code: both charges' relaxations, the points of both curves, and the searches for lower electronic states (145 atoms): 222 s on one H100.", "HISS relaxation of the perfect supercell, and band edges in the primitive cell, in our DFT code (144 atoms): 24 s on one H200.", "r²SCAN in our DFT code: both charges' relaxations, the points of both curves, and the searches for lower electronic states (145 atoms): 965 s on 32 vCPUs (AMD EPYC 9755).", "r²SCAN relaxation of the perfect supercell, and band edges in the primitive cell, in our DFT code (144 atoms): 10 s on 32 vCPUs (AMD EPYC)."]}